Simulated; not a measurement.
{"formula": "AgNiSbS3", "space_group": "P2_12_12_1", "property": "point defect", "of": {"defect": "interstitial S"}, "method": {"name": "r²SCAN supercell at one k-point, searched from several starting structures in PBEsol, corrected for its size, and set against HSE06's band edges", "program": "VASP 6.6.1, with our DFT code for the band edges and the permittivity, and pydefect 0.10.1 for the correction"}, "notes": ["Charges from 0 to −2 were calculated, in a supercell of 96 atoms whose images lie 12.8 Å apart. There, at one mean-value k-point, away from Γ, VASP relaxed ten defect structures with PBEsol, and then, with r²SCAN, the best at each charge that the defect held. A relaxation stops, often at its first step in the second functional, once it is predicted to gain under 4 meV more in the first or 8 meV in the second, and that gain is counted. One that runs out of steps may have up to 50 meV left. The size correction (after Kumagai and Oba) uses a static permittivity of 15 to 21 by axis.", "Each charge's spin was chosen at a k-point that splits degenerate levels, and in PBEsol unless another came close there, so a higher one may be the true one. Only its likeliest places were calculated, so a lower one may have been missed. Only the nearest neighbours are listed, so longer bonds may be left out.", "The remaining notes are on the crystal's structure and ground state.", "r²SCAN puts Cu's and Ag's filled d levels too high, so such a compound's gap is typically 0.6 to 1.1 eV too narrow, and can close."], "caution": "Some of these results are doubtful; see the notes after them.", "structure": {"cell": {"a": 5.075, "b": 7.727, "c": 13.024}, "sites": [["Ag", "4a", 0.0277, 0.1283, 0.4399], ["Ni", "4a", 0.018, 0.6125, 0.7445], ["Sb", "4a", -0.0054, 0.1524, 0.1333], ["S", "4a", 0.1638, 0.1246, 0.911], ["S", "4a", 0.1952, 0.3563, 0.7097], ["S", "4a", 0.2126, 0.6047, 0.8942]], "relaxed_in": "r²SCAN", "starting_structure": "a calculated one from the Open Quantum Materials Database"}, "values": {"host_band_gap_eV": 1.72, "stable_charges": [0], "further_charges_may_be_stable": true, "transition_levels": [], "formation_energy_with_fermi_level_at_valence_band_top_eV": {"0": 1.45}, "formation_energy_with_fermi_level_in_mid_gap_eV": 1.45, "growth_for_these_energies": {"favours_the_defect": "most", "chemical_potentials_from_elements_at_0_K_eV": {"S": -0.47}, "in_equilibrium_with": ["the phases into which the crystal would decompose, in its place", "solid NiS", "solid Ni₃S₄ from the Materials Project"]}, "opposite_growth": {"chemical_potentials_from_elements_at_0_K_eV": {"S": -0.49}, "in_equilibrium_with": ["the phases into which the crystal would decompose, in its place", "elemental Ag", "solid NiS", "solid AgSbS₂ from the Materials Project", "solid NiSbS from the Materials Project"], "adds_to_formation_energy_eV": 0.01}}, "ground_state": {"method": "r²SCAN", "program": "our DFT code", "energy_above_hull_meV_per_atom": 33, "magnetic_order": "none"}, "notes_on_the_results": {"notes": ["Aligned by the mean electrostatic potential, HSE06's valence-band top lies 0.62 eV below r²SCAN's, and its conduction-band bottom 0.44 eV above r²SCAN's, whose gap is 0.67 eV with the supercell's settings. These values leave out spin–orbit coupling, which narrows the ground state's gap by 0.02 eV. Unless it is said below, a deep level stays put while those edges move, so its depth changes by that edge's shift.", "At a charge of −2, it has 2 Ni at 2.37 to 2.76 Å, 1 Ag at 2.52 Å, 2 Sb at 2.58 to 2.72 Å and 1 S at 2.89 Å. At a charge of 0, it has 1 S at 2.02 Å and 1 Sb at 2.44 Å, and one Ag atom has moved 0.7 Å away from it.", "These energies put the crystal 33 meV per atom above its competing phases of other formulas, so it is taken as level with them, which narrows the chemical potentials' range or fixes them. From its element at 0 K, whatever else that would form, it costs 0.47 eV less.", "At a charge of −2 the defect can capture a hole from the valence-band top, which frees 1.37 eV. Its luminescence isn't settled, since its level (−1/−2) turns on whether one of its orbitals moves with a band edge, which is in doubt, so these numbers are only for information. The atoms then move, by 2.1 amu^½ Å in mass-weighted distance, and give 0.11 eV to phonons, so the emission peaks at 1.26 eV. Of that relaxation, 0.03 eV is the correction for the cell's size, mostly for the ions' polarisation beyond it. The motion and its forces are only those within the cell. By the forces that set off that motion, the phonons' mean energy is 22 meV, and so the Huang–Rhys factor is 5.0. That makes the band 0.12 eV wide at half its height in the cold, and 0.18 eV at 300 K. The two states' parabolas cross 3.6 eV up, which is the classical barrier to capture without light. Any error in HSE06's gap passes into these energies. This capture is at the level (−1/−2), 1.37 eV above the valence-band top and 0.35 eV below the conduction-band bottom. That isn't among the levels above, since the state at a charge of −1 misses being stable by 0.09 eV where it comes nearest. In that state, with one unpaired electron and 59% of the atoms' spin on one Ni, it has 2 Ni at 2.28 to 2.78 Å, 1 Ag at 2.54 Å and 2 Sb at 2.60 to 2.78 Å.", "This method has missed carriers that trap themselves on low-spin Co in its oxides, so it may miss one on Ni here, and a level near a band edge may in truth be deeper. No run was made at a positive charge, since the search stops where PBEsol shows no level of the defect's own for more holes, so such a state isn't ruled out. Not every starting structure settled in the search for a distortion that traps a hole at a charge of −2, so a lower state at a charge of −1 may have been missed.", "The energy at a charge of −2 turns on whether one of its orbitals shifts with a band edge from r²SCAN to HSE06, so neither that nor its levels are settled. Whether a charge more negative than 0 is stable isn't known, since that turns on an energy that this method can't give.", "These numbers aren't settled, and are only for information. With the Fermi level at the valence-band top, the formation energy came out at 3.00 eV at a charge of −1 and 4.36 eV at −2. Counted from the valence-band top, the runs put the level (0/−2) at 1.46 eV."], "on_the_method": {"known_error": "This sort of defect wasn't checked systematically, but donors' levels deeper than 0.1 eV were 0.4 eV from measured ones on average, and anion vacancies' 0.6 eV; formation energies were 0.5 eV off for Schottky and Frenkel pairs, nearly all in halides, and a like calculation of neutral oxygen vacancies was 0.8 eV off."}}, "run_times": {"this_property": ["Our DFT code, r²SCAN single point (24 atoms, 24 k-points): 36 s on 4 vCPUs (Intel Xeon).", "Our DFT code, HSE06 single point with band energies (24 atoms, 30 k-points, bands at 7 k-points): 3.8 min on 32 vCPUs (AMD EPYC).", "Our DFT code, r²SCAN single point with band energies (24 atoms, 48 k-points, bands at 4 k-points): 69 s on 4 vCPUs (Intel Xeon).", "Our DFT code, r²SCAN DFPT Γ-point phonons, permittivity and Born charges with their ground state (24 atoms, 80 k-points, further k-points of its own for the field's response): 9.6 min on 16 vCPUs (Intel Xeon).", "pydefect, finite-size charge corrections, 9 runs: 2 to 3 s each on 4 vCPUs, summing to 21 s.", "Its runs, timed or not, include those on the perfect crystal, and any on an element, but not those behind its hull of competing phases."]}}